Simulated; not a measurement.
{"formula": "Ca8LaPd6", "space_group": "R-3", "property": "orbital make-up of the electronic states", "method": {"name": "r²SCAN, with Löwdin's projections of the states", "program": "our DFT code", "known_error": "In our tests on 61 crystals, our DFT code and VASP agreed within 0.05 eV on a centre and 1 point on a share nine times in ten, but another choice of orbitals often changes a share by 10 to 60% of itself, and typically moves a centre by 0.1 eV, or by 0.3 for an early metal's d and 0.7 for a metal's p."}, "notes": ["Our DFT code projects the states on free atoms' orbitals, made orthogonal by Löwdin's method, and our own script averages over energy, so counts and shares are approximate.", "A shell's centre is the mean energy of the middle 80% of its filled states, over all its element's atoms, and its marks are the means around their 10% and 90% points. Its count includes its share of the bonds, so a formally empty shell has one too.", "Energies are from the Fermi level, and states are counted down to −12 eV, or −17 for La 5d. A shell may have gaps between its marks, so its centre is a mean and needn't be a level. Weight in a distant band can pull a mark far out, and the centre too.", "Densities of states are of both spins, and are converged to about 5%, except beside narrow peaks and in dips. Those at the Fermi level are averaged over about 0.1 eV, so beside a steep edge they take in its tail.", "The empty d shell of Ca is projected on for the shares, and not for the counts.", "The d shells of Ca and La are wide enough to take in part of the neighbours' states, so their weight in the filled states and at the Fermi level can be too high.", "The f shell of La is empty in the free atom, so its count is mixed in from other states, and its weight in the filled states and at the Fermi level depends much on the projection."], "caution": "Some of these results are doubtful; see the notes after them.", "values": {"filled_shells": {"La 5d": {"electrons_per_atom": 2.4, "centre_eV": -2.31, "lower_mark_eV": -3.8, "upper_mark_eV": -0.3}, "La 4f": {"electrons_per_atom": 0.2, "centre_eV": -2.51, "lower_mark_eV": -3.4, "upper_mark_eV": -0.4}, "Pd 4d": {"electrons_per_atom": 9.6, "centre_eV": -3.03, "lower_mark_eV": -3.6, "upper_mark_eV": -2.5}}, "states_at_the_fermi_level_per_eV_per_atom": 0.34, "mean_states_per_eV_per_atom_in_ranges_from_the_fermi_level": {"−1.5 to 0 eV": 0.35, "−0.3 to 0 eV": 0.44, "0 to 0.3 eV": 0.45, "0 to 1.5 eV": 0.65}, "shares_at_the_fermi_level_percent": {"Ca 3d": 40, "La 5d": 9, "Pd 4d": 7, "La 4f": 1, "the rest": 43}, "states_at_the_fermi_level_per_eV_per_atom_of_its_element": {"Ca 3d": 0.26, "La 5d": 0.45, "La 4f": 0.062, "Pd 4d": 0.056}}, "structure": {"cell": {"a": 8.633, "c": 18.393}, "sites": [["Ca", "6c", 0, 0, 0.3455], ["Ca", "18f", 0.0134, 0.3112, 0.2203], ["La", "3a", 0, 0, 0], ["Pd", "18f", 0.0018, 0.323, 0.0513]], "relaxed_in": "r²SCAN", "starting_structure": "a calculated one from the Alexandria database"}, "ground_state": {"method": "r²SCAN", "program": "our DFT code", "energy_above_hull_meV_per_atom": 46, "magnetic_order": "none"}, "notes_on_the_results": {"notes": ["Within 1.5 eV of the Fermi level the density of states, per eV and atom and averaged over about 0.1 eV, is highest (0.87) at +0.60 eV. Within 1.5 eV of the Fermi level it is lowest (0.12) at −1.20 eV.", "The rest of the states lies in shells that aren't named, such as most elements' outer s, or in no orbital, as between the atoms. At the Fermi level it is so large that the named shells are a poor description. Most metals' empty p shells aren't projected on, so their neighbours' counts and shares take in part of that weight."]}, "run_times": {"this_property": ["Our DFT code, r²SCAN single point with density of states, 2 runs (15 atoms, 5×5×5 k-mesh, 10×10×10 k-mesh for the density of states): 78 s to 2.2 min each on 16 vCPUs (Intel Xeon).", "Of these, the runs added for the analysis of the shells (methods run: r²SCAN) used 35 vCPU-minutes.", "Of these, the runs added for the analysis of the Fermi level (methods run: r²SCAN) used 21 vCPU-minutes.", "A calculation may also rest on runs that weren't added for it."]}}